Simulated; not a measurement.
{"property": "binding energies and charge levels of a defect pair", "host": "cuprite Cu₂O", "formula": "Cu2O", "space_group": "Pn-3m", "defect": "N on a site of O next to a vacancy of O", "symbol": "N_O–v_O", "method": "The defects' values and the gaps are calculated by DFT, and not measured. The main ones are the hybrid HSE06's, with r²SCAN's beside them where those were obtained. The program is the DFT code, a plane-wave PAW code, at 420 eV, with one mean-value k-point in each supercell. In every functional the cell is held at r²SCAN's lattice, and the host's sites and the distances between them are r²SCAN's. At each charge r²SCAN relaxed many starts in the small cell (sites, bonds made or broken, spins and random moves), and the best of those in the main cell. HSE06 then relaxed the best few at the charges that might be stable, with further starts where a carrier might settle on one atom. Charged cells have Kumagai and Oba's correction (Phys. Rev. B 89, 195205), by our own code, with the static permittivity. Band edges are the perfect crystal's in the same functional, a hybrid's from a coarse mesh plus r²SCAN's change to a fine one, and they aren't shifted to the measured gap. As a check of the size, r²SCAN's lowest structures were relaxed again in the large cell. There is no spin–orbit coupling, dispersion term or vibrational energy. Each run's spin is collinear and fixed. Open shells with no net spin were tried only on dangling bonds in a covalent crystal, or where some moments had turned over by themselves. Holes on separate anions were mostly tried only with parallel spins, so their net spin is undecided.", "known_error": "Against 60 measured levels of pairs, most of them in Si and none a deep one in an oxide, this method's HSE06 missed by 0.09 eV on average and by at most 0.42, so close levels or spins may be in the wrong order, and 14 of the 60 came out metastable or at or beyond a band's edge. Against 18 measured binding energies HSE06 missed by 0.21 eV on average and by at most 0.74, nearly always binding too strongly. Other functionals' values weren't checked against measurements. Levels in wide-gap oxides and nitrides are probably less sure, since they move with the share of exact exchange. The large cell moved about 95% of r²SCAN's levels and bindings by 0.09 eV or less, though it tends to move a layered host's further. Searching 61 defects again, with three times the random moves, found a lower state in HSE06 for 5 of them, by 0.2 to 0.5 eV, and at 7 of 183 stable charges.", "definitions": "The two parts are nearest neighbours of their kinds of site, and an interstitial lies beside its partner or on an atom beside it. A binding energy is the separate parts' energy less the pair's, so it's positive where they attract. At a fixed charge the parts share it in the cheapest way that their counted states allow, which may leave a hole (h⁺) or an electron (e⁻) to the crystal. At a given Fermi level each has its own stable charge, and electrons come and go at that level. A neutral defect is the lowest of its neutral state and its charged ones with their carriers given to the crystal, at the band's edge or self-trapped. Each charge has the lowest sites, shape and spin that were found for it, so a level may join states on unlike sites. Levels are thermodynamic. Stable charges, structures and unlabelled values are HSE06's. A level at or just beyond an edge is of a localised state, and may lie inside the real gap, above all where HSE06's is too narrow. Another functional's values are for the same charges, from its own valence band, and may lie outside its own gap. They're left out where no such state was obtained in it, or its lowest isn't counted. A state isn't counted if a carrier has over 30% of its weight spread on the far half of the atoms, so shallow, hydrogen-like levels are missing, and such a donor or acceptor shows as charged across the gap. Nor is one in which the host breaks down at an extreme charge, by joining its anions with more holes than the parts bring or by further atoms leaving their sites, though most that have a milder charge's shape do count, as do most pairs with v_O at +2. Such states weren't searched in full. A state's energy is its cell's less the perfect cell's, with its electrons exchanged at the valence band's top and no reservoir for its atoms. Its nearest atoms are in Å from its middle. An atom's moment is the spin in its share of the cell, which can be a neighbour's dangling bond's. A small v is a vacancy.", "notes_with_values_in_HSE06_unless_they_name_another_method": [], "band_gap_eV": {"HSE06": 2.03, "r2SCAN": 0.79}, "binding_energies": {"at_fixed_charge": [{"reaction": "N_O(0) + v_O(0) → N_O–v_O(0)", "binding_eV": {"HSE06": 0.03, "r2SCAN": 0.01, "r2SCAN_in_the_large_cell": 0.02}}, {"reaction": "N_O(-1) + v_O(0) → N_O–v_O(-1)", "binding_eV": {"HSE06": 0.12, "r2SCAN": 0.1, "r2SCAN_in_the_large_cell": 0.07}}], "by_fermi_level_in_HSE06": [{"fermi_level": "the valence band's top", "reaction": "N_O(+1) + v_O(0) + e⁻ → N_O–v_O(0)", "binding_eV": {"HSE06": -0.01}}, {"fermi_level": "mid-gap", "reaction": "N_O(-1) + v_O(0) → N_O–v_O(-1)", "binding_eV": {"HSE06": 0.12}}, {"fermi_level": "the conduction band's bottom", "reaction": "N_O(-1) + v_O(0) → N_O–v_O(-1)", "binding_eV": {"HSE06": 0.12}}], "between_neutral_defects_in_HSE06": {"binding_eV": {"HSE06": 0.03}, "with_their_carriers_in_the_crystal": []}}, "stable_charges_in_HSE06": [0, -1], "charge_transition_levels": [{"transition": "(0/-1)", "above_valence_band_eV": {"HSE06": 0.53, "r2SCAN": 0.15, "r2SCAN_in_the_large_cell": 0.18}, "below_conduction_band_in_HSE06_eV": 1.5}], "levels_at_or_just_beyond_an_edge_in_HSE06": [{"transition": "(+1/0)", "above_valence_band_eV": {"HSE06": -0.05}, "below_conduction_band_in_HSE06_eV": 2.09}], "parts_alone": {"N_O": {"stable_charges_in_HSE06": [1, 0, -1], "charge_transition_levels": [{"transition": "(+1/0)", "above_valence_band_eV": {"HSE06": 0.04}, "below_conduction_band_in_HSE06_eV": 1.99}, {"transition": "(0/-1)", "above_valence_band_eV": {"HSE06": 0.62, "r2SCAN": 0.25, "r2SCAN_in_the_large_cell": 0.23}, "below_conduction_band_in_HSE06_eV": 1.41}]}, "v_O": {"stable_charges_in_HSE06": [0], "charge_transition_levels": []}}, "states": [{"method": "HSE06", "charge": 1, "stable_for_fermi_levels_eV": null, "net_spin_μB": 2, "structure": "One N lies on a 4-fold site of O, with 4 Cu at 1.80 to 1.81 Å. A 4-fold site of O is empty, 4.19 Å from the N. Of the host's other atoms, these have drawn together: Cu–Cu from 3.00 to 2.46 Å, Cu–Cu from 3.00 to 2.46 Å, Cu–Cu from 3.00 to 2.47 Å, Cu–Cu from 3.00 to 2.47 Å and Cu–Cu from 3.00 to 2.47 Å, and 1 more pairs. Its largest moments, in μB, are 0.25 on Cu, 0.24 on N, 0.20 on Cu, 0.15 on Cu and 0.14 on Cu.", "energy_eV": {"HSE06": 750.991}, "of_which_Kumagai_Oba_correction_eV": 0.111}, {"method": "HSE06", "charge": 0, "stable_for_fermi_levels_eV": [0.0, 0.53], "net_spin_μB": 1, "structure": "One N lies on a 4-fold site of O, with 4 Cu at 1.80 to 1.81 Å. A 4-fold site of O is empty, 4.10 Å from the N. Of the host's other atoms, these have drawn together: Cu–Cu from 3.00 to 2.47 Å, Cu–Cu from 3.00 to 2.47 Å, Cu–Cu from 3.00 to 2.45 Å, Cu–Cu from 3.00 to 2.46 Å and Cu–Cu from 3.00 to 2.47 Å, and 1 more pairs. Its largest moments, in μB, are 0.19 on Cu, 0.18 on N and 0.16 on Cu.", "energy_eV": {"HSE06": 750.937}, "of_which_Kumagai_Oba_correction_eV": 0, "nearest_atoms": ["N 0.00 -2.05 0.01", "Cu -0.87 2.93 0.86", "Cu 0.86 1.17 0.86", "Cu -0.86 1.16 -0.87", "Cu 0.87 2.92 -0.88", "Cu 1.05 -1.05 -1.07", "Cu -1.06 -1.04 1.06", "Cu -1.00 -3.15 -1.01", "Cu 1.01 -3.15 1.02"], "next_state_found": {"method": "HSE06", "higher_by_eV": {"HSE06": 0.1}, "net_spin_μB": 1, "structure": "One N lies 0.33 Å from a 4-fold site of O, with 4 Cu at 1.81 to 1.87 Å. A 4-fold site of O is empty, 3.35 Å from the N. Of the host's other atoms, these have drawn together: Cu–Cu from 3.00 to 2.47 Å, Cu–Cu from 3.00 to 2.46 Å, Cu–Cu from 3.00 to 2.46 Å, Cu–Cu from 3.00 to 2.48 Å and Cu–Cu from 3.00 to 2.48 Å, and 1 more pairs. Its largest moments, in μB, are 0.21 on Cu, 0.20 on N and 0.13 on Cu."}}, {"method": "HSE06", "charge": -1, "stable_for_fermi_levels_eV": [0.53, 2.03], "net_spin_μB": 0, "structure": "One N lies on a 4-fold site of O, with 4 Cu at 1.81 to 1.82 Å. A 4-fold site of O is empty, 3.66 Å from the N. Of the host's other atoms, these have drawn together: Cu–Cu from 3.00 to 2.45 Å, Cu–Cu from 3.00 to 2.49 Å, Cu–Cu from 3.00 to 2.45 Å, Cu–Cu from 3.00 to 2.49 Å and Cu–Cu from 3.00 to 2.44 Å, and 1 more pairs.", "energy_eV": {"HSE06": 751.464}, "of_which_Kumagai_Oba_correction_eV": 0.23, "nearest_atoms": ["N -1.05 -1.06 1.06", "Cu 1.89 1.90 -1.89", "Cu 0.14 0.14 -1.86", "Cu 1.87 0.14 -0.13", "Cu 0.14 1.86 -0.13", "Cu 0.00 0.00 2.07", "Cu 0.00 -2.08 0.00", "Cu -2.07 0.00 -0.01", "Cu -2.12 -2.12 2.08"], "next_state_found": {"method": "HSE06", "higher_by_eV": {"HSE06": 0.16}, "net_spin_μB": 0, "structure": "One N lies on a 4-fold site of O, with 4 Cu at 1.82 to 1.87 Å. A 4-fold site of O is empty, 3.42 Å from the N. Of the host's other atoms, these have drawn together: Cu–Cu from 3.00 to 2.49 Å, Cu–Cu from 3.00 to 2.46 Å, Cu–Cu from 3.00 to 2.46 Å, Cu–Cu from 3.00 to 2.49 Å and Cu–Cu from 3.00 to 2.48 Å, and 1 more pairs."}}], "search": {"charges_tried": [-3, -2, -1, 0, 1, 2, 3], "r2SCAN_relaxations_in_the_small_cell": 405, "r2SCAN_relaxations_in_the_main_cell": 26, "HSE06_relaxations": 10}, "host_crystal": {"lattice": "relaxed in r²SCAN", "primitive_cell_Å": ["4.2457 0.0000 0.0000", "0.0000 4.2457 0.0000", "0.0000 0.0000 4.2457"], "atoms_Å": ["Cu 0.0000 0.0000 0.0000", "Cu 0.0000 2.1228 2.1228", "Cu 2.1228 2.1228 0.0000", "Cu 2.1228 0.0000 2.1228", "O 1.0614 1.0614 1.0614", "O 3.1842 3.1842 3.1842"], "static_permittivity_in_r2SCAN_xx_yy_zz": [9.2, 9.2, 9.2], "supercells": {"small": {"atoms": 72, "nearest_image_Å": 10.4}, "main": {"atoms": 120, "nearest_image_Å": 12.7, "matrix": [[-2, 1, 2], [2, -2, 1], [2, 1, 2]], "k_point": [0.23, -0.23, 0.25]}, "large": {"atoms": 240, "nearest_image_Å": 15.9}}}, "run_times": ["search of many r²SCAN relaxations, four at a time, in the small cell, 11 runs (71 to 72 atoms): 629 to 1,532 s each on 16 vCPUs (AMD EPYC).", "r²SCAN relaxation, in the main cell, 27 runs: 57 to 242 s each on 8 vCPUs (AMD EPYC, Intel Xeon).", "HSE06 band edges, in the primitive cell (6 atoms): 10 s on 32 vCPUs (AMD EPYC).", "r²SCAN band edges, in the primitive cell, 2 runs (6 atoms): 4 to 7 s each on 32 vCPUs (AMD EPYC).", "HSE06 relaxation, in the main cell, 11 runs: 5 to 22 s each on one H100.", "r²SCAN relaxation, in the large cell, 4 runs: 5 to 9 s each on one H100."]}